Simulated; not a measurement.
{"formula": "Y3Al5O12", "space_group": "Ia-3d", "property": "a dopant's or impurity's charge states, levels and formation energy", "of": {"defect": "interstitial Mg"}, "series": ["Guests between the atoms in Y3Al5O12 (Ia-3d)", "Mg between the atoms in different crystals"], "results": {"r²SCAN": {"method": {"name": "r²SCAN supercell at one k-point, searched from several starting structures in PBEsol, corrected for its size, and set against HSE06's band edges, with the energies of the states that are stable or nearly so from a larger supercell of 160 atoms", "program": "VASP 6.6.1 for the supercells and the alignment of the band edges, and our DFT code for the host's permittivities, gap in HSE06 and competing phases, with our own scripts for the search, the relaxations and the size correction", "known_error": "As it's run here, against 10 measured levels of interstitials (all in Si or Ge), this method was 0.08 eV off on average, or 7% of the gap (18% at worst), where guessing mid-gap is 27% off. Any that it didn't find in the gap (2) count as at its edge. That passed our mark. The tests of the method as it's run here weren't blind: the calculation, and our rules for which values count, were refined after results on those cases had been seen, though nothing was fitted to them. Formation energies were checked only for 8 interstitial 3d metals in Si, and were 0.43 eV (16%) from measured ones on average, and mostly too low.", "formation_energies": "They are VASP's, all shifted by under 0.01 eV, which is our DFT code's difference from it on single points at a charge of +2, each with its own elements. That is because VASP's PAW files here are lighter."}, "values": {"host_band_gap_in_HSE06_eV": 6.25, "stable_charges": [2, 1], "further_charges_may_be_stable": true, "transition_levels": [{"charges": "+2/+1", "above_valence_band_eV": null, "below_conduction_band_eV": null}], "formation_energy_with_fermi_level_at_valence_band_top_eV": {"+2": -5.13, "+1": null}, "formation_energy_with_fermi_level_in_mid_gap_eV": 1.13, "growth_for_these_energies": {"favours_the_defect": "most", "chemical_potentials_from_elements_at_0_K_eV": {"Mg": -0.41}, "in_equilibrium_with": ["solid YAl₂ from the Materials Project", "solid MgO from the Materials Project", "solid YAlO₃ from the Materials Project"]}, "unpaired_electrons": {"+2": 0, "+1": 1}}, "bader_charges": {"method": "Bader's partition of r²SCAN's density in our DFT code, on VASP's structures and spins, in units of e. They are usually much smaller than formal charges.", "by_the_cell's_charge": {"+2": {"guest": 1.73, "nearest_neighbours": [{"element": "O", "count": 4, "mean_charge": -1.64, "in_the_perfect_crystal": -1.64}]}}}, "second_code": {"method": "Our DFT code repeated the stable states in r²SCAN as single points on VASP's structures and spins, with its own PAW files and its own energies of the elements. It then searched each for a lower electronic state, with the spin free and the atoms held. The structures, the band edges, any change in a larger supercell and any hydrogen-like estimate are taken from the first calculation, so those aren't checked. For a localised carrier only the closed shell at its structure was repeated, since its energy is taken from that.", "formation_energy_from_the_elements_in_mid_gap": {"VASP_eV": 0.72, "dft_eV": 0.72, "difference_as_percent": -0.4}, "search_by_charge": {"+2": "It found no state more than 0.05 eV lower."}}}, "HSE06": {"method": {"name": "HSE06 supercell at one k-point, with the atoms relaxed from where r²SCAN left them after a search in PBEsol, and corrected for its size, with r²SCAN's changes of energy in a larger supercell of 160 atoms", "program": "Our DFT code, after the semilocal runs in VASP 6.6.1, with our own scripts for the search, the relaxations and the size correction", "known_error": "As it's run here, against 9 measured levels of interstitials (all in Si or Ge), this method was 0.13 eV off on average, or 12% of the gap (28% at worst), where guessing mid-gap is 26% off. Any that it didn't find in the gap (2) count as at its edge. That missed our pass mark, since it lacked over a fifth of the levels. It gave no value for 1 more. The tests of the method as it's run here weren't blind: the calculation, and our rules for which values count, were refined after results on those cases had been seen, though nothing was fitted to them."}, "values": {"host_band_gap_eV": 6.28, "stable_charges": [2, 1, 0], "further_charges_may_be_stable": true, "transition_levels": [{"charges": "+2/+1", "above_valence_band_eV": 5.63, "below_conduction_band_eV": 0.65}, {"charges": "+1/0", "above_valence_band_eV": null, "below_conduction_band_eV": null}], "capture_of_a_carrier": {"charge_before": 1, "captures": "hole", "zero_phonon_line_eV": 5.63, "relaxation_energy_eV": 0.96, "mean_phonon_energy_meV": 61, "huang_rhys_factor": 15.6, "classical_barrier_to_nonradiative_capture_eV": 5.72, "emission_peak_if_radiative_eV": 4.68, "emission_width_at_300_K_eV": 0.63}}}, "DD-RSH-CAM": {"method": {"name": "DD-RSH-CAM supercell at one k-point, with the atoms relaxed from where r²SCAN left them after a search in PBEsol, and corrected for its size, with r²SCAN's changes of energy in a larger supercell of 160 atoms", "program": "Our DFT code, after the semilocal runs in VASP 6.6.1, with our own scripts for the search, the relaxations and the size correction", "known_error": "As it's run here, against 9 measured levels of interstitials (all in Si or Ge), this method was 0.23 eV off on average, or 20% of the gap (54% at worst), and mostly too high, where guessing mid-gap is 26% off. Any that it didn't find in the gap (2) count as at its edge. That missed our pass mark, since it lacked over a fifth of the levels. It gave no value for 1 more. The tests of the method as it's run here weren't blind: the calculation, and our rules for which values count, were refined after results on those cases had been seen, though nothing was fitted to them."}, "values": {"host_band_gap_eV": 8.08, "stable_charges": [2, 1, 0], "further_charges_may_be_stable": true, "transition_levels": [{"charges": "+2/+1", "above_valence_band_eV": 6.89, "below_conduction_band_eV": 1.19}, {"charges": "+1/0", "above_valence_band_eV": 7.97, "below_conduction_band_eV": 0.11, "doubt": "One of its states may have a widely spread carrier, so it is less sure"}], "capture_of_a_carrier": {"charge_before": 1, "captures": "hole", "zero_phonon_line_eV": 6.89, "relaxation_energy_eV": 1.04, "mean_phonon_energy_meV": 63, "huang_rhys_factor": 16.6, "classical_barrier_to_nonradiative_capture_eV": 8.21, "emission_peak_if_radiative_eV": 5.85, "emission_width_at_300_K_eV": 0.66}}}}, "agreement": "The functionals r²SCAN, HSE06 and DD-RSH-CAM agree that this defect can turn positive (a donor level), but not on its charges: in r²SCAN it is stable at a charge of +2 and +1; in HSE06 and DD-RSH-CAM at +2, +1 and 0. A level counts here however deep it is, and needn't dope the crystal. In r²SCAN a state at a disputed charge isn't counted, so that difference may not be real. Further charges may be stable in each. The one level that can be compared is (+2/+1): HSE06 and DD-RSH-CAM put it 90% and 85% of the way up their gaps, and differ by 5% of the gap. Levels that aren't settled in r²SCAN and HSE06 are left out of this comparison, and may differ more. These results aren't independent: the hybrids start from r²SCAN's structures and spins, or from each other's, and try no other charge, and r²SCAN takes HSE06's band edges.", "formation_energy_from_the_elements_in_mid_gap": {"about": "The guest comes from its element at 0 K, and any atom that it replaces returns to its own, so no compound limits their chemical potentials. The Fermi level is in the middle of HSE06's gap, and each method has its own lowest charge there. The elements have r²SCAN's structures and magnetic orders in each method, but for weak moments and moves worth under 0.05 eV, and any change that r²SCAN found in a larger supercell is added in each. Unless it's noted otherwise, the r²SCAN and rev-vdW-DF2 values are VASP's, shifted by our DFT code's difference from it on single points in r²SCAN. The HSE06 value comes from the same code and supercells as its levels, with no dispersion forces. The rev-vdW-DF2 value comes from single points in VASP on r²SCAN's structures and spins, at each charge within 0.5 eV of the lowest in r²SCAN. HSE06's and rev-vdW-DF2's formation energies haven't been checked against measurements.", "r²SCAN": {"program": "VASP, shifted towards our DFT code", "charge": 2, "energy_eV": 0.72}, "HSE06": {"program": "our DFT code", "charge": 2, "energy_eV": 0.82, "by_charge_with_fermi_level_at_valence_band_top_eV": {"+2": -5.47, "+1": 0.17}}, "rev-vdW-DF2": {"program": "VASP, shifted towards our DFT code", "charge": 2, "energy_eV": 0.9}, "agreement": {"on_the_sign": "they agree", "spread_eV": 0.18, "spread_as_percent_of_the_mean_size": 22}}, "explaining_quantities": {"about": "These are for the first supercell, and the charges that came out stable, except those whose energy is only an estimate. Each functional relaxes from the last one's structure, and stops once it's predicted to gain under 8 meV more (16 in r²SCAN, after its first step), so distances may be a few hundredths of an Å off its own minimum, or still the last one's. One k-point can split bonds that should be equal, by as much as 6% for a soft centre in a narrow gap, and so a splitting of that size doesn't show a real distortion. A guest's move off its site may be false too. Orbitals are Kohn–Sham ones at the supercell's one k-point, which misses the band edges, and count from that functional's own valence-band top with no correction for the cell's charge, so they aren't transition levels. The nearest atoms needn't all be bonded.", "host_band_edges_on_r²SCAN's_structure_with_the_mean_potentials_aligned": {"r²SCAN": {"valence_band_top_eV": 0.0, "conduction_band_bottom_eV": 5.12}, "HSE06": {"valence_band_top_eV": -0.83, "conduction_band_bottom_eV": 5.42}}, "host_static_permittivity_in_r²SCAN_principal_values": [11.2, 11.2, 11.2], "r²SCAN": {"moments_and_shares": "within VASP's atomic spheres", "by_charge": {"+2": {"nearest_atoms_Å": {"O": [1.84, 2.01, 2.02, 2.03]}, "largest_move_of_a_host_atom_Å": 1.31, "the_cell's_moment_μB": 0, "highest_filled_orbital": {"eV": 0.02, "percent_on_the_guest": 0}, "lowest_empty_orbital": {"eV": 5.3, "percent_on_the_guest": 0}}, "+1": {"is_settled": false, "nearest_atoms_Å": {"O": [1.84, 1.99, 2.01, 2.06]}, "largest_move_of_a_host_atom_Å": 1.41, "percent_of_the_trapped_carrier_on_the_guest": 0}}}, "HSE06": {"moments_and_shares": "Hirshfeld's and Voronoi's, in our DFT code", "by_charge": {"+2": {"nearest_atoms_Å": {"O": [1.84, 2.01, 2.02, 2.03]}, "largest_move_of_a_host_atom_Å": 1.31, "the_cell's_moment_μB": 0, "highest_filled_orbital": {"eV": -0.03, "percent_on_the_guest": 1}, "lowest_empty_orbital": {"eV": 6.48, "percent_on_the_guest": 0}}, "+1": {"nearest_atoms_Å": {"O": [1.84, 1.99, 2.01, 2.06]}, "largest_move_of_a_host_atom_Å": 1.41, "the_cell's_moment_μB": 1, "moment_on_the_guest_μB": 0.0, "highest_filled_orbital": {"eV": 5.34, "percent_on_the_guest": 0}, "lowest_empty_orbital": {"eV": 6.57, "percent_on_the_guest": 0}}}}, "DD-RSH-CAM": {"moments_and_shares": "Hirshfeld's and Voronoi's, in our DFT code", "by_charge": {"+2": {"nearest_atoms_Å": {"O": [1.84, 2.02, 2.02, 2.02]}, "largest_move_of_a_host_atom_Å": 1.31, "the_cell's_moment_μB": 0, "highest_filled_orbital": {"eV": -0.03, "percent_on_the_guest": 1}, "lowest_empty_orbital": {"eV": 8.29, "percent_on_the_guest": 0}}, "+1": {"nearest_atoms_Å": {"O": [1.83, 1.99, 2.01, 2.06]}, "largest_move_of_a_host_atom_Å": 1.4, "the_cell's_moment_μB": 1, "moment_on_the_guest_μB": 0.0, "highest_filled_orbital": {"eV": 6.03, "percent_on_the_guest": 0}, "lowest_empty_orbital": {"eV": 8.38, "percent_on_the_guest": 0}}, "0": {"nearest_atoms_Å": {"O": [2.03, 2.03, 2.03, 2.03, 2.03, 2.03]}, "largest_move_of_a_host_atom_Å": 0.48, "the_cell's_moment_μB": 2, "moment_on_the_guest_μB": 0.03, "highest_filled_orbital": {"eV": 5.98, "percent_on_the_guest": 2}, "lowest_empty_orbital": {"eV": 8.05, "percent_on_the_guest": 6}}}}}, "structure": {"host": {"relaxed_in": "r²SCAN", "relaxed_by": "our DFT code", "cell": {"a": 12.01}, "sites": [["Y", "24c", 0.125, 0, 0.25], ["Al", "16a", 0, 0, 0], ["Al", "24d", 0.375, 0, 0.25], ["O", "96h", 0.0307, 0.0504, 0.649]], "starting_structure": "a measured one from the Crystallography Open Database"}, "defect_in_r²SCAN": {"supercell_vectors_Å": [[6.005, 6.005, -6.005], [6.005, 6.005, 6.005], [6.005, -6.005, -6.005]], "the_16_nearest_atoms_from_the_guest_by_charge_Å": {"+2": [["O", -1.83, 0.16, 0.13], ["O", 0.66, -0.59, -1.8], ["O", 0.67, -1.87, 0.37], ["O", 0.51, 0.59, 1.87], ["O", -0.14, 2.29, -0.22], ["Al", 1.17, 1.97, 0.91], ["Al", -0.01, -2.18, -1.29], ["O", 2.25, 1.19, -0.25], ["Al", -2.07, 1.87, -0.58], ["Al", 1.09, -1.19, 2.45], ["Y", 2.7, -1.18, -0.62], ["O", -1.35, 1.47, -2.35], ["Y", 1.1, 1.93, -2.16], ["Y", -2.04, 0.34, 2.4], ["O", -1.7, -2.46, -1.3], ["O", -0.72, -1.5, 2.93]], "+1, not settled": [["O", -1.82, 0.22, 0.18], ["O", 0.67, -0.65, -1.75], ["O", 0.69, -1.83, 0.45], ["O", 0.53, 0.63, 1.89], ["O", -0.16, 2.36, -0.13], ["Al", 1.18, 2.01, 0.95], ["Al", 0.0, -2.27, -1.22], ["O", 2.26, 1.26, -0.22], ["Al", -2.07, 1.91, -0.54], ["Al", 1.11, -1.14, 2.47], ["Y", 2.71, -1.12, -0.58], ["O", -1.35, 1.46, -2.29], ["Y", 1.03, 2.04, -2.12], ["Y", -2.0, 0.4, 2.43], ["O", -1.71, -2.35, -1.29], ["O", -0.7, -1.45, 2.97]]}}}, "notes": {"on all the methods": ["Charges from +2 to 0 were calculated, in a supercell of 80 atoms whose images lie 10.4 Å apart. There, at one mean-value k-point, away from Γ, VASP relaxed 28 defect structures with PBEsol, and then, with r²SCAN, the best at each charge that the defect held. A relaxation stops, often at its first step in the second functional, once it is predicted to gain under 4 meV more in the first or 8 meV in the second (16 after its first step), and that gain is counted. One that runs out of steps may have up to 50 meV left. The size correction (after Kumagai and Oba) uses a static permittivity of 11.2. Of the structures in PBEsol, 12 began from random places, at a charge of +2. Where PBEsol left other forms near the best there, the lowest few were relaxed in r²SCAN too. Last, three in PBEsol began from the best structure of a nearby charge. That stage found no clearly lower state that is counted.", "Only its likeliest places and some random ones were calculated, so a lower one may have been missed.", "A guest that takes a host atom's site, and leaves that atom between the others, can count as this defect too, but the search often misses such forms. The values aren't compared with those of the two as separate defects, which may cost less.", "Only the nearest neighbours are listed, so longer bonds may be left out.", "Every value leaves out spin–orbit coupling, which in r²SCAN hardly changes the host's gap.", "The host was relaxed with its symmetry kept. On a coarser k-mesh that both codes took, VASP's gap with the supercell's PAW files differs from our DFT code's in HSE06 by +0.012 eV (+0.2%).", "DD-RSH-CAM's share of exact exchange comes from the electronic permittivity in r²SCAN, and wasn't made self-consistent. Fitted to the screening in the random-phase approximation on r²SCAN's bands, its inverse range is 1.45 Å⁻¹.", "The search can still miss a lower structure. In 91 settled defects of a random sample, twelve further random starting structures at each charge that they held lowered the least energy at some Fermi level by over 0.1 eV in 11, in r²SCAN's first supercell. The median of those falls was 0.4 eV (17% of the gap), and the largest 1.9 eV. Counting unstable charges too, 27 of 424 states fell by over 0.1 eV. This record's values include no such further random structures.", "To scale any error here, 0.1 eV is 1.6% of this crystal's gap in HSE06. The tests and other runs of ours that the methods' notes cite mostly used earlier builds of the programs."], "on r²SCAN": ["Aligned by the mean electrostatic potential, HSE06's valence-band top lies 0.83 eV below r²SCAN's, and its conduction-band bottom 0.31 eV above r²SCAN's, whose gap is 5.12 eV with the supercell's settings. Unless it is said below, a deep level stays put while those edges move, so its depth changes by that edge's shift.", "With r²SCAN, VASP also relaxed the states that are stable or nearly so in a larger supercell, of 160 atoms whose images lie 12.0 Å apart, and corrected them likewise. That changed their energies by −0.05 eV at +2 and −0.05 eV at +1 with the electron trapped. The results include those changes, while the structures and the relaxation that follows a capture are the first cell's. Any other charge takes the change of the nearest one that was repeated without a trapped carrier. Counting from the valence-band top, the first cell alone gave (+2/+1) at 5.25 eV; (+1/0) not settled. Not all of that is settled.", "It isn't known whether the defect can turn negative.", "At a charge of +2, it has 4 O at 1.84 to 2.03 Å, and one Al atom has moved 1.3 Å away from it. At a charge of +1 the defect has the localised electron. It is shared by two Y, which close from 3.66 to 3.42 Å and hold 31% and 29% of its orbital.", "From its element at 0 K, whatever else that would form, it costs 0.41 eV less.", "The following capture's numbers are only for information, and aren't settled, since the energy of one of its two charges isn't. At a charge of +1 the defect can capture a hole from the valence-band top, which frees 5.25 eV. The atoms then move, by 3.0 amu^½ Å in mass-weighted distance, and give 0.96 eV to phonons, so the emission peaks at 4.29 eV. Of that relaxation, 0.36 eV is the correction for the cell's size, mostly for the ions' polarisation beyond it. The motion and its forces are only those within the cell. By the forces that set off that motion, the phonons' mean energy is 61 meV, and so the Huang–Rhys factor is 16. That makes the band 0.57 eV wide at half its height in the cold, and 0.63 eV at 300 K. The two states' parabolas cross 4.8 eV up, which is the classical barrier to capture without light. Any error in HSE06's gap passes into these energies.", "These further numbers aren't settled. By r²SCAN's own states, at +2, +1 and 0, without the trapped one, the metastable (+1/0) lies 0.83 eV below the conduction-band bottom, and (+2/0) lies 0.24 eV below the conduction-band bottom.", "At a charge of +1 the electron is loosely trapped. In our tests such ones came out up to 1.1 eV deeper than in HSE06, so that charge's energy and levels aren't settled. Whether a charge more negative than +1 is stable isn't known, since that turns on an energy that this method can't give.", "These numbers aren't settled, and are only for information. With the Fermi level at the valence-band top, the formation energy came out at 0.12 eV at a charge of +1 and 6.25 eV or less at 0. A bound isn't a run's energy, but that of the next charge with a weakly bound carrier added. A localised carrier's energy is from an orbital of the distorted cell without it, and moves with its band edge from r²SCAN to HSE06. Counted from the valence-band top, the runs put the level (+2/+1) at 5.25 eV.", "O₂ is taken as no richer than at 1000 K and 1 bar, and all else is at 0 K. With the Fermi level less than 2.56 eV above the valence-band top its energy is below zero, so it would form until it had pushed the Fermi level back.", "HSE06 often makes so wide a gap too narrow, by a few tenths of an eV or, in the widest, by over 2 eV, so levels may lie further from one edge or both than is given, and one just inside the true gap may be missed. The edges' error also passes into the formation energies of charged states, and of those with a shallow or localised carrier.", "The chemical potentials rest on energies at 0 K in r²SCAN, by our DFT code, of the elements, the host and any competing phases, each relaxed within its symmetry and searched for lower magnetic states in small cells. Those phases were picked from lists of known and predicted crystals by earlier calculations and learned potentials' estimates, so one may have been missed. Unmeasured cells that seem to be only the host with a little of the guest weren't counted."], "on HSE06": ["Our DFT code then relaxed the perfect cell and four of the defect's structures in HSE06, on the same lattice. The perfect cell's atoms moved by up to 0.01 Å, which gained 0.02 eV, and the defect's structures were given the same moves beforehand. The valence-band top and the gap of 6.28 eV are HSE06's by our DFT code for the crystal's own cell, whose atoms were relaxed likewise, but on a k-mesh and with its symmetry kept. That widened the gap by 0.03 eV.", "At each structure's end our DFT code searched for a lower electronic state, with the net spin free. The atoms were held in that search, so it can miss a state that is lower only once they have moved. For the states that count it found none more than 0.03 eV lower.", "With r²SCAN, VASP also relaxed the states that are stable or nearly so in a larger supercell, of 160 atoms whose images lie 12.0 Å apart, and corrected them likewise. That changed their energies by −0.05 eV at +2 and −0.05 eV at +1. HSE06 wasn't run in that cell, and its energies at those charges are given the same changes. Any other charge takes the change of the nearest one that was repeated without a trapped carrier. Where its own electron is spread and not trapped, that state takes the change of the one without it.", "As the Fermi level rises through the gap, the defect's charge goes from +2 to +1, then 0. (+2/+1) lies 5.63 eV above the valence-band top and 0.65 eV below the conduction-band bottom. (+1/0) isn't settled: at a charge of 0, a further electron may well be held like the one before it, but this method can't show by how much. It isn't known whether the defect can turn negative.", "Counting from the valence-band top, the study from r²SCAN's energies, in HSE06's gap of 6.25 eV on r²SCAN's structure, has (+2/+1) at 5.25 eV; (+1/0) not settled. That study's energy at a charge of +1 isn't plain r²SCAN's, whose self-interaction tends to spread a carrier. The trapped electron's energy is taken from its orbital, as calculated in the same structure without that carrier. Not all of that study's levels are settled.", "At a charge of +2, it has 4 O at 1.84 to 2.03 Å, and one Al atom has moved 1.3 Å away from it. At a charge of +1, with one unpaired electron and 68% of the atoms' spin on three Y, it has 4 O at 1.84 to 2.06 Å, and one Al atom has moved 1.4 Å away from it.", "The defect's own relaxation in HSE06 gained 0.02 eV at +2, 0.01 eV at +1 and 0.01 eV at 0. With self-interaction taken out, the study in r²SCAN traps an electron 1.01 eV from the conduction-band bottom, at a charge of +1. Methods can differ by half an eV or more on such a carrier, even on one structure.", "At a charge of +1 the defect can capture a hole from the valence-band top, which frees 5.63 eV. The atoms then move, by 3.2 amu^½ Å in mass-weighted distance, and give 0.96 eV to phonons, so the emission peaks at 4.68 eV. Of that relaxation, 0.29 eV is the correction for the cell's size, mostly for the ions' polarisation beyond it. The motion and its forces are only those within the cell. By the forces that set off that motion, the phonons' mean energy is 61 meV, and so the Huang–Rhys factor is 16. That makes the band 0.57 eV wide at half its height in the cold, and 0.63 eV at 300 K. The two states' parabolas cross 5.7 eV up, which is the classical barrier to capture without light. Any error in HSE06's gap passes into these energies. Stiff modes rule the phonons' mean energy, so the Huang–Rhys factor is a lower bound. This hybrid's light, as it's calculated here, wasn't checked against measurement.", "These further numbers aren't settled. By HSE06's own states, at +2, +1 and 0, (+1/0) lies 0.29 eV inside the conduction band.", "HSE06 often makes so wide a gap too narrow, by a few tenths of an eV or, in the widest, by over 2 eV, so levels may lie further from one edge or both than is given, and one just inside the true gap may be missed."], "on DD-RSH-CAM": ["Our DFT code then relaxed the perfect cell and four of the defect's structures in DD-RSH-CAM, on the same lattice. The perfect cell's atoms moved by up to 0.02 Å, which gained 0.08 eV, and the defect's structures were given the same moves beforehand. The valence-band top and the gap of 8.08 eV are DD-RSH-CAM's by our DFT code for the crystal's own cell, whose atoms were relaxed likewise, but on a k-mesh and with its symmetry kept. That widened the gap by 0.01 eV. DD-RSH-CAM's share of exact exchange falls from 100% at short range to 29% at long range, which is the inverse of the crystal's electronic permittivity, and is half way between at 0.3 Å.", "A carrier that is widely spread in r²SCAN isn't shown to be localised in the hybrid. Such an electron's level is less sure.", "At each structure's end our DFT code searched for a lower electronic state, with the net spin free. The atoms were held in that search, so it can miss a state that is lower only once they have moved. For the states that count it found none more than 0.03 eV lower.", "With r²SCAN, VASP also relaxed the states that are stable or nearly so in a larger supercell, of 160 atoms whose images lie 12.0 Å apart, and corrected them likewise. That changed their energies by −0.05 eV at +2 and −0.05 eV at +1. DD-RSH-CAM wasn't run in that cell, and its energies at those charges are given the same changes. Any other charge takes the change of the nearest one that was repeated without a trapped carrier. Where its own electron is spread and not trapped, that state takes the change of the one without it.", "As the Fermi level rises through the gap, the defect's charge goes from +2 to +1, then 0. (+2/+1) lies 6.89 eV above the valence-band top and 1.19 eV below the conduction-band bottom. (+1/0) lies 7.97 eV above the valence-band top and 0.11 eV below the conduction-band bottom. No negative state was found to be stable in the gap.", "Counting from the valence-band top, the study from r²SCAN's energies, in HSE06's gap of 6.3 eV, has (+2/+1) at 5.25 eV; (+1/0) not settled. That puts (+2/+1) 1.01 eV below HSE06's conduction-band bottom. That study's energy at a charge of +1 isn't plain r²SCAN's, whose self-interaction tends to spread a carrier. The trapped electron's energy is taken from its orbital, as calculated in the same structure without that carrier. Not all of that study's levels are settled.", "At a charge of +2, it has 4 O at 1.84 to 2.02 Å, and one Al atom has moved 1.3 Å away from it. At a charge of +1, with one unpaired electron and 69% of the atoms' spin on three Y, it has 4 O at 1.83 to 2.06 Å, and one Al atom has moved 1.4 Å away from it. At a charge of 0, with two unpaired electrons and 71% of the atoms' spin on six Y, it has 6 O at 2.03 Å.", "The defect's own relaxation in DD-RSH-CAM gained 0.06 eV at +2, 0.05 eV at +1 and 0.02 eV at 0. With self-interaction taken out, the study in r²SCAN traps an electron 1.01 eV from the conduction-band bottom, at a charge of +1. Methods can differ by half an eV or more on such a carrier, even on one structure.", "At a charge of +1 the defect can capture a hole from the valence-band top, which frees 6.89 eV. The atoms then move, by 3.4 amu^½ Å in mass-weighted distance, and give 1.04 eV to phonons, so the emission peaks at 5.85 eV. Of that relaxation, 0.29 eV is the correction for the cell's size, mostly for the ions' polarisation beyond it. The motion and its forces are only those within the cell. By the forces that set off that motion, the phonons' mean energy is 63 meV, and so the Huang–Rhys factor is 17. That makes the band 0.60 eV wide at half its height in the cold, and 0.66 eV at 300 K. The two states' parabolas cross 8.2 eV up, which is the classical barrier to capture without light. Any error in DD-RSH-CAM's gap passes into these energies. Stiff modes rule the phonons' mean energy, so the Huang–Rhys factor is a lower bound. This hybrid's light, as it's calculated here, wasn't checked against measurement.", "No run was made at a negative charge, since the search stops where PBEsol shows no level of the defect's own for more electrons, so such a state isn't ruled out.", "In our tests on oxides of Zn, Cd or main-group metals, DD-RSH-CAM's gap was usually wider than the measured one, in nine of them by 0.7 eV on average. So this gap may be too wide, and levels may lie nearer one edge or both than is given."]}, "run_times": ["HSE06 single point, with a search for lower states, in our DFT code, 2 runs (80 to 81 atoms): 205 to 414 s each on 8 vCPUs (AMD EPYC, Intel Xeon).", "HSE06 relaxation, with a search for lower states, in our DFT code, 5 runs (80 to 81 atoms): 130 to 7,125 s each on 8 vCPUs (AMD EPYC, Intel Xeon).", "HSE06 band edges of the host in our DFT code (80 atoms): 66 s on 16 vCPUs (AMD EPYC).", "HSE06 relaxation of the host's own cell in our DFT code (80 atoms): 94 s on 8 vCPUs (AMD EPYC).", "HSE06 band edges of the host in our DFT code (80 atoms): 434 s on 8 vCPUs (Intel Xeon).", "DD-RSH-CAM single point, with a search for lower states, in our DFT code, 2 runs (80 to 81 atoms): 293 to 325 s each on 8 vCPUs (AMD EPYC, Intel Xeon).", "DD-RSH-CAM relaxation, with a search for lower states, in our DFT code, 5 runs (80 to 81 atoms): 237 to 8,848 s each on 8 vCPUs (AMD EPYC, Intel Xeon).", "DD-RSH-CAM band edges of the host in our DFT code (80 atoms): 80 s on 16 vCPUs (AMD EPYC).", "DD-RSH-CAM relaxation of the host's own cell in our DFT code (80 atoms): 570 s on 8 vCPUs (Intel Xeon).", "DD-RSH-CAM band edges of the host in our DFT code (80 atoms): 540 s on 8 vCPUs (Intel Xeon).", "HSE06 single point of a reference in our DFT code (2 atoms): 24 s on 8 vCPUs (AMD EPYC).", "r²SCAN single point, with a search for lower states, in our DFT code, 3 runs (80 to 81 atoms): 51 to 112 s each on 8 vCPUs (Intel Xeon).", "r²SCAN single point of a reference in our DFT code (2 atoms): 4 s on 8 vCPUs (AMD EPYC)."]}